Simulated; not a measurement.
{"formula": "C13H16N2O4", "space_group": "P-1", "property": "orbital make-up of the electronic states", "method": {"name": "r²SCAN+rVV10, with Löwdin's projections of the states", "program": "our DFT code", "known_error": "In our tests on 61 crystals, our DFT code and VASP agreed within 0.05 eV on a centre and 1 point on a share nine times in ten, but another choice of orbitals often changes a share by 10 to 60% of itself, and typically moves a centre by 0.1 eV, or by 0.3 for an early metal's d and 0.7 for a metal's p."}, "notes": ["Our DFT code projects the states on free atoms' orbitals, made orthogonal by Löwdin's method, and our own script averages over energy, so counts and shares are approximate.", "A shell's centre is the mean energy of the middle 80% of its filled states, over all its element's atoms, and its marks are the means around their 10% and 90% points. Its count includes its share of the bonds, so a formally empty shell has one too.", "Energies are from the valence-band top, and states are counted down to −12 eV. A shell may have gaps between its marks, so its centre is a mean and needn't be a level. Weight in a distant band can pull a mark far out, and the centre too.", "The shares of the highest filled and the lowest empty state are means over any states that are degenerate with them. Those within 0.3 eV can differ, since a flatter band nearby can outweigh that state.", "The rest of the states lies in shells that aren't named, such as most elements' outer s, or in no orbital, as between the atoms."], "caution": "Some of these results are doubtful; see the notes after them.", "values": {"filled_shells": {"C 2p": {"electrons_per_atom": 2.7, "centre_eV": -5.48, "lower_mark_eV": -9.3, "upper_mark_eV": -1.8}, "H 1s": {"electrons_per_atom": 0.7, "centre_eV": -5.79, "lower_mark_eV": -10.1, "upper_mark_eV": -3.3}, "O 2p": {"electrons_per_atom": 4.4, "centre_eV": -4.38, "lower_mark_eV": -8.3, "upper_mark_eV": -1.2}, "N 2p": {"electrons_per_atom": 3.1, "centre_eV": -5.71, "lower_mark_eV": -10.5, "upper_mark_eV": -1.2}}, "shares_within_0.3_eV_of_the_valence_band_top_percent": {"C 2p": 68, "N 2p": 18, "O 2p": 12, "H 1s": 1, "the rest": 1}, "shares_within_0.3_eV_of_the_conduction_band_bottom_percent": {"N 2p": 41, "C 2p": 40, "O 2p": 15, "H 1s": 2, "the rest": 3}, "shares_of_the_highest_filled_state_percent": {"C 2p": 69, "N 2p": 20, "O 2p": 9, "H 1s": 1, "the rest": 1}, "shares_of_the_lowest_empty_state_percent": {"N 2p": 40, "C 2p": 40, "O 2p": 16, "H 1s": 2, "the rest": 3}}, "structure": {"cell": {"a": 5.623, "b": 7.129, "c": 16.394, "alpha": 80.56, "beta": 91.27, "gamma": 74.48}, "sites": [["C", "2i", 0.0102, 0.3086, 0.4079], ["C", "2i", 0.027, 0.4213, 0.2653], ["C", "2i", 0.0425, 0.8908, 0.8909], ["C", "2i", 0.0932, 0.8895, 0.2686], ["C", "2i", 0.0909, 0.5385, 0.1125], ["C", "2i", 0.1421, 0.9799, 0.7487], ["C", "2i", 0.1677, 0.329, 0.9024], ["C", "2i", 0.1823, 0.1726, 0.4776], ["C", "2i", 0.1893, 0.9759, 0.1277], ["C", "2i", 0.1822, 0.4161, 0.1938], ["C", "2i", 0.207, 0.87, 0.828], ["C", "2i", 0.2617, 0.8656, 0.207], ["C", "2i", 0.3872, 0.6687, 0.3712], ["H", "2i", 0.055, 0.5396, 0.5805], ["H", "2i", 0.0982, 0.802, 0.9521], ["H", "2i", 0.0906, 0.168, 0.5356], ["H", "2i", 0.152, 0.7424, 0.6045], ["H", "2i", 0.2027, 0.2275, 0.8583], ["H", "2i", 0.1927, 0.249, 0.9659], ["H", "2i", 0.2719, 0.9623, 0.7009], ["H", "2i", 0.242, 0.0232, 0.4638], ["H", "2i", 0.3017, 0.415, 0.8927], ["H", "2i", 0.3187, 0.9561, 0.0796], ["H", "2i", 0.3464, 0.2236, 0.4859], ["H", "2i", 0.3879, 0.6121, 0.4372], ["H", "2i", 0.4442, 0.7628, 0.2201], ["H", "2i", 0.4362, 0.5461, 0.3372], ["H", "2i", 0.4936, 0.6528, 0.9057], ["H", "2i", 0.5214, 0.7549, 0.3608], ["O", "2i", 0.1417, 0.7903, 0.3477], ["O", "2i", 0.1504, 0.31, 0.3355], ["O", "2i", 0.1893, 0.4852, 0.7373], ["O", "2i", 0.233, 0.5327, 0.0555], ["N", "2i", 0.4054, 0.292, 0.2098], ["N", "2i", 0.4399, 0.7346, 0.8472]], "relaxed_in": "r²SCAN+rVV10", "starting_structure": "a measured one from the Crystallography Open Database"}, "ground_state": {"method": "r²SCAN+rVV10", "program": "our DFT code", "energy_above_hull_meV_per_atom": 232, "magnetic_order": "none"}, "notes_on_the_results": {"notes": ["What a shell has below the lowest energy that is counted, as in the 2s bands of N, O and F, is left out, so its count can be short. That limit may run through a band here, so the marks and centres of H 1s and N 2p may depend on it.", "The remaining notes are on the crystal's structure and ground state.", "Its volume ends 9% smaller than in the measured structure from which it began. The calculation leaves out thermal and zero-point expansion.", "In our tests on crystals of molecules, so narrow a gap in r²SCAN+rVV10 was typically 25 to 40% narrower than HSE06's, which may itself be too narrow."]}, "run_times": {"this_property": ["Our DFT code, r²SCAN+rVV10 single point with density of states (70 atoms, 60 k-points, 320-point k-mesh for the density of states): 5.3 min on 16 vCPUs (Intel Xeon)."]}}